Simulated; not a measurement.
{"formula": "PrTm3S6", "space_group": "P2_1/m", "property": "relaxed structure and formation energy", "method": {"name": "r²SCAN", "program": "our DFT code", "known_error": "On compounds of trivalent lanthanides with 4f in the core in our tests, it missed measured volumes by 1.5% and five formation enthalpies by 0.1 eV per atom on average. Its competing phases and elements may have used any of our builds. Put on one zero, their energies agreed within 0.13 meV per atom in nine of ten, but about one magnetic run in fifty ended in another state."}, "notes": ["A learned potential took the relaxation's first steps, and DFT finished it. No distortion of lower symmetry was looked for, except any that an order of spins or orbitals brings, so the crystal may be unstable against one.", "The hull is built from a list of measured and predicted phases of these elements, in the same method. Most of those were relaxed by a learned potential and then loosely by DFT, which in a few left the potential's cell as it was.", "A label such as Tm1 counts that element's sites, in the structure's order.", "The formation energy is relative to double hcp Pr, hcp Tm (taken without spin, though weak 5d moments would lower that metal by about 25 meV per atom in r²SCAN with 4f frozen) and orthorhombic S₈.", "Our list of phases has no other structure of this formula, so none was compared.", "Pr and Tm are calculated as trivalent, with their 4f electrons held in the core, so those moments and levels are left out. Their PAW files are pslibrary's, regenerated with an added f projector that was set by agreement with VASP.", "Holding 4f in the core leaves false steps in formation energy from one lanthanide to the next. The energy above the hull mostly cancels these steps. A frozen 4f shell overstates the lanthanides' contraction. In our r²SCAN tests against measured cells, insulators' volumes were typically 2% too large with Pr or Nd and 1 to 2% too small with Dy to Tm, against 0.5% too large with Y, La or Lu. Tm's empty 4f level may really lie below the conduction band, and narrow the gap.", "The gap in r²SCAN is typically 20 to 30% too narrow, by our tests."], "values": {"formation_energy_eV_per_atom": -2.42, "energy_above_hull_meV_per_atom": 0, "band_gap_eV": 1.31, "gap_is_direct": true, "least_direct_gap_eV": 1.31, "density_g_per_cm3": 6.06, "volume_Å3_per_atom": 23.04, "magnetic_order_without_4f_moments": "none", "dimensions_of_bonding": 3, "is_polar": false, "nearest_neighbours_Å": {"Tm–S": 2.62, "Pr–S": 2.91}, "neighbours": {"Pr": "8 S at 2.91 to 3.03 Å", "Tm1 and Tm2": "6 S at 2.62 to 2.75 Å [TmS₆ octahedron, angles 83 to 99°]", "Tm3": "7 S at 2.66 to 2.88 Å", "S1": "2 Tm at 2.88 Å and 3 Pr (2 at 2.91 and 1 at 2.96 Å)", "S2 and S3": "4 Tm at 2.64 to 2.86 Å", "S4": "3 Tm (2 at 2.74 and 1 at 2.83 Å) and 2 Pr at 3.03 Å", "S5": "3 Tm (2 at 2.62 and 1 at 2.69 Å) and 1 Pr at 3.00 Å", "S6": "3 Tm (1 at 2.68 and 2 at 2.75 Å) and 2 Pr at 3.03 Å"}, "shortest_distances_of_other_pairs_Å": {"Pr–Pr": 3.95, "Tm–Tm": 3.95, "Pr–Tm": 3.95}, "lowest_mixture_of_other_formulas": [{"formula": "Tm2S3", "space_group": "Ia-3", "share_of_atoms": 0.5, "formation_energy_eV_per_atom": -2.407, "structure_is_from": "the Materials Project"}, {"formula": "PrTmS3", "space_group": "P2_1/m", "share_of_atoms": 0.5, "formation_energy_eV_per_atom": -2.406, "structure_is_from": "the Materials Project"}], "energy_above_that_mixture_meV_per_atom": -13}, "structure": {"cell": {"a": 10.973, "b": 3.949, "c": 11.239, "beta": 108.91}, "sites": [["Pr", "2e", 0.0505, 0.25, 0.1965], ["Tm", "2e", 0.1616, 0.25, 0.5877], ["Tm", "2e", 0.4436, 0.25, 0.3333], ["Tm", "2e", 0.6792, 0.25, 0.0015], ["S", "2e", 0.121, 0.25, 0.9638], ["S", "2e", 0.3933, 0.25, 0.5571], ["S", "2e", 0.4777, 0.25, 0.1115], ["S", "2e", 0.731, 0.25, 0.7706], ["S", "2e", 0.8009, 0.25, 0.2514], ["S", "2e", 0.9182, 0.25, 0.5914]], "relaxed_in": "r²SCAN", "before_relaxation": {"source": "a calculated one from the Materials Project", "space_group": "P2_1/m", "cell": {"a": 10.979, "b": 3.949, "c": 11.232, "beta": 108.89}, "sites": [["Pr", "2e", 0.0501, 0.25, 0.1962], ["Tm", "2e", 0.1617, 0.25, 0.5878], ["Tm", "2e", 0.4427, 0.25, 0.3333], ["Tm", "2e", 0.679, 0.25, 0.0015], ["S", "2e", 0.1209, 0.25, 0.9638], ["S", "2e", 0.3938, 0.25, 0.558], ["S", "2e", 0.4776, 0.25, 0.1118], ["S", "2e", 0.7316, 0.25, 0.7708], ["S", "2e", 0.8011, 0.25, 0.2513], ["S", "2e", 0.9183, 0.25, 0.5915]]}}, "notes_on_the_results": {"notes": ["Through its 8 S, Pr shares faces with 2 Pr and 1 Tm, edges with 2 Pr and 6 Tm, and corners with 6 Tm. Through its 6 S, Tm1 shares edges with 3 Pr and 4 Tm, and corners with 2 Pr and 5 Tm (Tm–S–Tm 118 to 129°). Through its 6 S, Tm2 shares edges with 1 Pr and 6 Tm, and corners with 2 Pr and 4 Tm (Tm–S–Tm 118 to 141°). Through its 7 S, Tm3 shares a face with 1 Pr, edges with 2 Pr and 6 Tm, and corners with 2 Pr and 3 Tm.", "The relaxed crystal is itself among the listed phases, one from the Materials Project, and the Materials Project or the COD lists a sample in its space group.", "No moments survive from a start with parallel spins.", "The band gap is direct, at Γ."]}, "run_times": {"relaxation_and_ground_state": ["The learned potential PET-OMat, first guess at the structure, which DFT may not use (20 atoms): 11 s on 4 vCPUs (AMD EPYC).", "Our DFT code, r²SCAN single point (20 atoms, 24 k-points, spin-polarised): 23 s on 4 vCPUs (AMD EPYC).", "Our DFT code, r²SCAN single point (20 atoms, 90 k-points): 12 s on 16 vCPUs (AMD EPYC).", "Our DFT code, r²SCAN relaxation (20 atoms, 24 k-points, 6 steps): 14 s on 16 vCPUs (AMD EPYC).", "Our DFT code, r²SCAN single point with band energies (20 atoms, 24 k-points, bands at 57 k-points): 15 s on 16 vCPUs (AMD EPYC).", "Our DFT code, r²SCAN single point with band energies (20 atoms, 24 k-points, bands at 5 k-points): 11 s on 4 vCPUs (AMD EPYC).", "Together these used 14 vCPU-minutes."]}}